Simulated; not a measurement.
{"formula": "AgCd2AlS4", "space_group": "I-42m", "property": "point defect", "of": {"defect": "Fe on Al's site"}, "method": {"name": "HSE06 supercell at one k-point, with the atoms held where r²SCAN left them after a search in PBEsol, and corrected for its size", "program": "VASP 6.6.1, with our DFT code for the band gap and the permittivities, and pydefect 0.10.1 for the correction", "known_error": "Twelve levels of V to Ni in five semiconductors, none an oxide or halide, lay 0.2 eV too near the valence band on average and up to 0.75."}, "notes": ["Charges from +3 to −3 were calculated, in a supercell of 48 atoms whose images lie 10.7 Å apart. There, at one mean-value k-point, away from Γ, VASP relaxed 33 defect structures with PBEsol, and then, with r²SCAN, the best at each charge that the defect held. A relaxation stops, often at its first step in the second functional, once it is predicted to gain under 4 meV more in the first or 8 meV in the second, and that gain is counted. One that runs out of steps may have up to 50 meV left. The size correction (after Kumagai and Oba) uses a static permittivity of 8.3 to 8.6 by axis.", "VASP then ran HSE06 on five of the defect's structures and on the perfect cell, with the atoms held. Those are the states that were stable in r²SCAN or might become so, with any other spin that lay lowest in PBEsol but that neither of the two could hold, and the hybrid hasn't tested any other charge. The valence-band top is the perfect cell's highest level, moved by r²SCAN's step from its k-point to the true top, and the gap of 2.5 eV is HSE06's by our DFT code.", "Where Fe has a partly filled d or f shell, its levels are less sure, since its structures and spins come from semilocal functionals, and a hybrid too can misplace such a shell.", "Only the nearest neighbours are listed, so longer bonds may be left out.", "The remaining notes are on the crystal's structure and ground state.", "r²SCAN puts Cu's and Ag's filled d levels too high, so such a compound's gap is typically 0.6 to 1.1 eV too narrow, and can close."], "caution": "Some of these results are doubtful; see the notes after them.", "values": {"host_band_gap_eV": 2.47, "stable_charges": [0, -1], "further_charges_may_be_stable": true, "transition_levels": [{"charges": "0/-1", "above_valence_band_eV": 1.54, "below_conduction_band_eV": 0.93}]}, "structure": {"cell": {"a": 5.818, "c": 10.997}, "sites": [["Ag", "2a", 0, 0, 0], ["Cd", "4d", 0, 0.5, 0.25], ["Al", "2b", 0, 0, 0.5], ["S", "8i", 0.2271, 0.2271, 0.3843]], "relaxed_in": "r²SCAN", "starting_structure": "a calculated one, made by putting other elements into a structure from the Materials Project or the Crystallography Open Database and relaxing it with the learned potential PET-OMat"}, "ground_state": {"method": "r²SCAN", "program": "our DFT code", "energy_above_hull_meV_per_atom": 0, "magnetic_order": "none"}, "notes_on_the_results": {"notes": ["As the Fermi level rises through the gap, the defect's charge goes from 0 to −1. (0/−1) lies 1.54 eV above the valence-band top and 0.93 eV below the conduction-band bottom. No positive state was found to be stable in the gap (though the crossing (+1/0) lies only 0.03 eV inside the valence band).", "Counting from the valence-band top, the study from r²SCAN's energies, in the same gap, has (0/−1) at 1.97 eV.", "At a charge of −1, with four unpaired electrons and 95% of the atoms' spin on one Fe, it has 4 S at 2.31 Å, where Al had 4 S at 2.26 Å. At a charge of 0, with five unpaired electrons and 86% of the atoms' spin on one Fe, it has 4 S at 2.28 Å, where Al had 4 S at 2.26 Å.", "In HSE06 some of the charge is in a band at a charge of −3, so that state is left out.", "At a charge of +3 the run of a structure that isn't among the stable ones in r²SCAN didn't finish soundly, and is left out.", "HSE06 often makes so wide a gap too narrow, by a few tenths of an eV or, in the widest, by over 2 eV, so levels may lie further from one edge or both than is given, and one just inside the true gap may be missed."]}, "run_times": {"this_property": ["Our DFT code, r²SCAN single point (8 atoms, 75 k-points): 7 s on 4 vCPUs (AMD EPYC).", "Our DFT code, HSE06 single point with band energies (8 atoms, 75 k-points, bands at 2 k-points): 58 s on 16 vCPUs (AMD EPYC).", "Our DFT code, r²SCAN single point with band energies (8 atoms, 5×5×5 k-mesh, bands at 4 k-points): 8 s on 4 vCPUs (AMD EPYC).", "Our DFT code, r²SCAN DFPT Γ-point phonons, permittivity and Born charges with their ground state (8 atoms, 75 k-points, further k-points of its own for the field's response): 75 s on 4 vCPUs (Intel Xeon 6975P-C).", "pydefect, finite-size charge corrections, 41 runs: 2 to 3 s each on 4 vCPUs, summing to 94 s.", "Its runs, timed or not, include those on the perfect crystal, and the semilocal search for the defect's structures."]}}